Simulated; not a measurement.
{"series": "Loss of X from SnIX3 as a radical, in the gas", "what_changes": "the ligand X", "about": "These values are gathered from the members' own records, and the series may have further members that aren't given here. A pair of members is compared in the methods that have both. The methods disagree on it if two put it in opposite orders, each by more than any stated margin, and it's otherwise too close to tell if one is within that margin. Signs are counted likewise. A percentage is null where the mean size is within the margin. Agreement between methods doesn't show that they're right.", "quantities": [{"quantity": "the reaction's enthalpy at 298 K, in kJ/mol", "methods_and_checks": ["Single points, in Gaussian bases, on PBE0-D3(BJ) structures, with shared vibrational and spin–orbit terms. CCSD(T) is in a triple-zeta basis, with MP2's correction to quadruple zeta. A member may never have been made. The check that follows covers only the members that are marked as within it. On 36 measured main-group bond enthalpies (nearly all to H, halogens or alkyls, and none of them to Ga or In), ωB97M-V is off by a mean of 10 kJ/mol (3.1%), and passes the marks that were set beforehand."], "members": [{"member": "SnH3I (X = H)", "note": "It's within the check.", "ωB97M-V": 304.9, "PBE0-D3(BJ)": 292.4, "r²SCAN-D4": 291.6, "ωB97M(2)": 308.3, "CCSD(T)": 307.9}, {"member": "SnMe3I (X = Me)", "note": "It's within the check.", "ωB97M-V": 286.0, "PBE0-D3(BJ)": 275.6, "r²SCAN-D4": 255.7, "ωB97M(2)": 291.6, "CCSD(T)": 286.7}, {"member": "SnCl3I (X = Cl)", "note": "It's within the check.", "ωB97M-V": 342.6, "PBE0-D3(BJ)": 334.2, "r²SCAN-D4": 332.2, "ωB97M(2)": 346.2, "CCSD(T)": 338.8}], "agreement": {"margin": 4.0, "all methods": {"on_each_member's_sign": {"agree": 3, "disagree": 0}, "on_each_pair's_order": {"agree": 3, "disagree": 0}}, "PBE0-D3(BJ) against ωB97M-V": {"on_each_member's_sign": {"agree": 3, "disagree": 0}, "on_each_pair's_order": {"agree": 3, "disagree": 0}, "mean_difference": -10.4, "mean_absolute_difference_as_percent_of_the_mean_size": 3.4, "mean_absolute_difference_in_changes_between_members_as_percent_of_their_mean_size": 7.2}, "r²SCAN-D4 against ωB97M-V": {"on_each_member's_sign": {"agree": 3, "disagree": 0}, "on_each_pair's_order": {"agree": 3, "disagree": 0}, "mean_difference": -18.0, "mean_absolute_difference_as_percent_of_the_mean_size": 5.8, "mean_absolute_difference_in_changes_between_members_as_percent_of_their_mean_size": 35.2}, "ωB97M(2) against ωB97M-V": {"on_each_member's_sign": {"agree": 3, "disagree": 0}, "on_each_pair's_order": {"agree": 3, "disagree": 0}, "mean_difference": 4.2, "mean_absolute_difference_as_percent_of_the_mean_size": 1.3, "mean_absolute_difference_in_changes_between_members_as_percent_of_their_mean_size": 3.9}, "CCSD(T) against ωB97M-V": {"on_each_member's_sign": {"agree": 3, "disagree": 0}, "on_each_pair's_order": {"agree": 3, "disagree": 0}, "mean_difference": -0.0333, "mean_absolute_difference_as_percent_of_the_mean_size": 0.8, "mean_absolute_difference_in_changes_between_members_as_percent_of_their_mean_size": 12.0}}}, {"quantity": "the length of the bond that breaks, in Å", "methods_and_checks": ["Relaxed in PBE0-D3(BJ), in the DFT code. On 33 measured gas-phase bond lengths, PBE0-D3(BJ) is off by a mean of 0.009 Å (0.5%), and passes the marks that were set beforehand."], "members": [{"member": "SnH3I (X = H)", "PBE0-D3(BJ)": 1.703}, {"member": "SnMe3I (X = Me)", "PBE0-D3(BJ)": 2.138}, {"member": "SnCl3I (X = Cl)", "PBE0-D3(BJ)": 2.299}]}]}